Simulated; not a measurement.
{"formula": "MgGeSb2", "space_group": "I-42d", "property": "point defect", "of": {"defect": "Al on Ge's site"}, "method": {"name": "HSE06 supercell at one k-point, with the atoms held where r²SCAN+rVV10 left them after a search in PBEsol, and corrected for its size", "program": "VASP 6.6.1, with our DFT code for the band gap and the permittivities, and pydefect 0.10.1 for the correction"}, "notes": ["Charges from +1 to −1 were calculated, in a supercell of 48 atoms whose images lie 11.8 Å apart. There, at one mean-value k-point, away from Γ, VASP relaxed eight defect structures with PBEsol, and then, with r²SCAN+rVV10, the best at each charge that the defect held. A relaxation stops, often at its first step in the second functional, once it is predicted to gain under 4 meV more in the first or 8 meV in the second, and that gain is counted. One that runs out of steps may have up to 50 meV left. The size correction (after Kumagai and Oba) uses a static permittivity of 14.1 to 14.9 by axis.", "Only the nearest neighbours are listed, so longer bonds may be left out.", "A shallow level's depth isn't the hybrid's own, since the model takes its mass and permittivity from the study in r²SCAN.", "The remaining notes are on the crystal's structure and ground state.", "Without spin–orbit coupling, a narrow gap in r²SCAN+rVV10 of a compound of Sb, Te, Hg or Tl can be too wide as well as too narrow.", "With spin–orbit coupling a gap in r²SCAN+rVV10 is usually too narrow, so it needn't be nearer the real one than the gap without."], "caution": "Some of these results are doubtful; see the notes after them.", "values": {"host_band_gap_eV": 1.0, "stable_charges": [0, -1], "transition_levels": [{"charges": "0/-1", "above_valence_band_eV": 0.02, "below_conduction_band_eV": 0.98, "kind": "shallow acceptor"}]}, "structure": {"cell": {"a": 6.41, "c": 12.089}, "sites": [["Mg", "4a", 0, 0, 0], ["Ge", "4b", 0, 0, 0.5], ["Sb", "8d", 0.2717, 0.25, 0.125]], "relaxed_in": "r²SCAN+rVV10", "starting_structure": "a calculated one from the Alexandria database"}, "ground_state": {"method": "r²SCAN+rVV10", "program": "our DFT code", "energy_above_hull_meV_per_atom": 94, "magnetic_order": "none"}, "notes_on_the_results": {"notes": ["VASP then ran HSE06 on two of the defect's structures and on the perfect cell, with the atoms held. Those are the states that were stable in r²SCAN or might become so, and the hybrid hasn't tested any other charge. The valence-band top is the perfect cell's highest level, moved by r²SCAN's step from its k-point to the true top, and the gap of 1.0 eV is HSE06's by our DFT code. These values leave out spin–orbit coupling, which narrows the ground state's gap by 0.16 eV.", "As the Fermi level rises through the gap, the defect's charge goes from 0 to −1. (0/−1) is shallow: no deeper state of its hole was found, and a hydrogen-like model with a calculated band mass of 0.28 free-electron masses binds it by roughly 0.018 eV. No positive state was found to be stable in the gap.", "Counting from the valence-band top, the study from r²SCAN+rVV10's energies, in the same gap, has (0/−1) shallow, about 0.018 eV from the valence-band top by a hydrogen-like model.", "At a charge of −1, it has 4 Sb at 2.64 Å, where Ge had 4 Sb at 2.64 Å.", "In HSE06 some of the charge is in a band at a charge of 0, so that state is left out.", "These further numbers aren't settled. A state at a charge of 0 isn't counted, since some of the charge is in a band. If it is counted, then by HSE06's own states, at 0 and −1, (0/−1) lies 0.04 eV inside the valence band. The energy of so spread a hole depends on the cell. At its one k-point, the perfect crystal's highest filled level lies 0.34 eV below the valence-band top, and the hole gains up to 0.09 eV by exchange with itself."], "on_the_method": {"known_error": "Only two deep acceptors' levels were checked, which were 0.06 and 0.13 eV deeper than measured."}}, "run_times": {"this_property": ["Our DFT code, r²SCAN single point, 2 runs (8 atoms): 8 s (36 k-points) and 11 s (147 k-points) on 4 vCPUs (AMD EPYC).", "Our DFT code, r²SCAN single point with band energies, 2 runs (8 atoms, 5×5×5 k-mesh): 9 s (bands at 7 k-points) and 21 s (bands at 61 k-points) on 4 vCPUs (AMD EPYC).", "Our DFT code, HSE06 single point with band energies (8 atoms, 75 k-points, bands at 3 k-points): 64 s on 16 vCPUs (AMD EPYC).", "Our DFT code, r²SCAN single point with band energies (8 atoms, 75 k-points, bands at 4 k-points): 7 s on 4 vCPUs (AMD EPYC).", "Our DFT code, r²SCAN DFPT Γ-point phonons, permittivity and Born charges with their ground state (8 atoms, 147 k-points, further k-points of its own for the field's response): 59 s on 16 vCPUs (AMD EPYC).", "pydefect, finite-size charge corrections, 8 runs: 2 to 3 s each on 4 vCPUs (AMD EPYC), summing to 22 s.", "Its runs, timed or not, include those on the perfect crystal, and the semilocal search for the defect's structures."]}}